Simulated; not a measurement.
{"formula": "Ni2MnGa", "space_group": "I4/mmm", "property": "relaxed structure and formation energy", "method": {"name": "r²SCAN", "program": "dft", "known_error": "On magnetic metals in our tests, it missed measured formation enthalpies by 0.08 eV per atom and volumes by 2% on average."}, "notes": ["A learned potential took the relaxation's first steps, and DFT finished it. No distortion of lower symmetry was looked for, except any that an order of spins or orbitals brings, so the crystal may be unstable against one.", "The hull is built from a list of measured and predicted phases of these elements, in the same method. Most of those were relaxed by a learned potential and then loosely by DFT, which in a few left the potential's cell as it was.", "In our tests the cohesive energies of 22 transition metals missed by 0.4 eV per atom on average, and a compound carries its elements' errors in proportion.", "The states at the Fermi level are averaged over about 0.1 eV.", "r²SCAN can give a metal moments that are too large, or that the real one lacks, and can choose the wrong order."], "structure": {"cell": {"a": 3.88, "c": 6.371}, "sites": [["Ni", "4d", 0, 0.5, 0.25], ["Mn", "2a", 0, 0, 0], ["Ga", "2b", 0, 0, 0.5]], "relaxed_in": "r²SCAN", "before_relaxation": {"source": "a calculated one from the Materials Project", "space_group": "I4/mmm", "cell": {"a": 3.872, "c": 6.397}, "sites": [["Ni", "4d", 0, 0.5, 0.25], ["Mn", "2a", 0, 0, 0], ["Ga", "2b", 0, 0, 0.5]]}}, "values": {"formation_energy_eV_per_atom": -0.391, "energy_above_hull_meV_per_atom": 0, "cohesive_energy_eV_per_atom": 4.23, "band_gap_eV": 0.0, "states_at_fermi_level_per_eV_per_atom": 0.35, "unenhanced_sommerfeld_coefficient_mJ_per_K2_per_mol_of_atoms": 0.84, "density_g_per_cm3": 8.38, "volume_Å3_per_atom": 11.99, "magnetic_order": "ferromagnetic", "kind_of_order_is_decided_in_this_method": true, "net_moment_μB_per_formula_unit": 4.73, "dimensions_of_bonding": 3, "is_polar": false, "nearest_neighbours_Å": {"Ni–Ga": 2.51, "Ni–Mn": 2.51}, "neighbours": {"Ni": "4 Mn at 2.51 Å, 4 Ga at 2.51 Å and 4 Ni at 2.74 Å [cuboctahedron]", "Mn": "8 Ni at 2.51 Å and 4 Ga at 2.74 Å [cuboctahedron]", "Ga": "8 Ni at 2.51 Å and 4 Mn at 2.74 Å [cuboctahedron]"}, "shortest_distances_of_other_pairs_Å": {"Mn–Mn": 3.88, "Ga–Ga": 3.88}, "lowest_mixture_of_other_formulas": [{"formula": "Mn3Ni9Ga4", "space_group": "P4/mmm", "share_of_atoms": 0.667, "formation_energy_eV_per_atom": -0.354, "structure_is_from": "the Materials Project"}, {"formula": "MnNiGa", "space_group": "P6_3/mmc", "share_of_atoms": 0.25, "formation_energy_eV_per_atom": -0.367, "structure_is_from": "the Materials Project"}, {"formula": "MnNi", "space_group": "Pm-3m", "share_of_atoms": 0.083, "formation_energy_eV_per_atom": -0.292, "structure_is_from": "the Materials Project"}], "energy_above_that_mixture_meV_per_atom": -38}, "measured": ["Measured on Ni2MnGa (phase not stated): band gap 0 eV (metallic, no gap).", "Measured on Ni2MnGa (cubic austenite, Fm-3m): density 8.1 g/cm³ (single crystal, composition close to stoichiometric).", "Measured on Ni2MnGa (Fm-3m): density 8.13 g/cm³ (single crystal).", "Measured on Ni2MnGa (L21, Fm-3m): density 8.09 g/cm³ (powder, X-ray density from cell 5.835 A, X-ray diffraction).", "Measured on Ni2MnGa (Fm-3m): formation enthalpy -119 kJ/mol (give or take 0.04, by high-temperature direct reaction calorimetry).", "Measured on Ni2MnGa (Fm-3m): formation enthalpy -119.2 kJ/mol (298 K, direct reaction calorimetry).", "Measured on Ni2MnGa (martensite): saturation moment per atom 1 μB (approximate, read from composition map).", "Measured on Ni2MnGa (L21, Fm-3m): saturation moment per atom 1.04 μB (spontaneous magnetisation at 4.2 or 5 K).", "Measured on Ni2MnGa (Fm-3m): saturation moment per atom 1 μB (bulk samples)."], "notes_on_the_results": {"notes": ["The formation energy is relative to ferromagnetic fcc Ni, antiferromagnetic δ-Mn (lower in r²SCAN than its usual form) and α-Ga.", "Another structure of this formula, one from the Materials Project in space group Fm-3m, lies 11 meV per atom above the crystal.", "The relaxed crystal is itself among the listed phases, one from the Materials Project, and the Materials Project or the COD lists a sample in its space group."]}, "run_times": {"relaxation_and_ground_state": ["r²SCAN single point, 8 runs (spin-polarised): from 6 s (4 atoms, 200 k-points) to 35 s (8 atoms, 500 k-points, light settings) on 4 vCPUs, summing to 2.2 min.", "r²SCAN single point, 3 runs (spin-polarised, light settings): from 9 s (8 atoms, 500 k-points) to 32 s (16 atoms, 256 k-points) on 16 vCPUs (AMD EPYC), summing to 55 s.", "r²SCAN relaxation (4 atoms, 800 k-points, spin-polarised, 8 steps): 60 s on 4 vCPUs (AMD EPYC).", "r²SCAN relaxation, 7 runs (spin-polarised): from 16 s (8 atoms, 392 k-points, 2 steps) to 3.0 min (8 atoms, 400 k-points, 12 steps) on 16 vCPUs (AMD EPYC), summing to 10 min.", "r²SCAN single point with band energies (4 atoms, 17×17×17 k-mesh, bands at 424 k-points, spin-polarised): 16 s on 16 vCPUs (AMD EPYC).", "Together these used 3.2 vCPU-hours."]}}